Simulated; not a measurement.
{"formula": "ScTaO4", "space_group": "Pnc2", "property": "point defect", "of": {"defect": "Cl on O's site", "site": ["O", "4c", 0.1862, 0.212, 0.2857]}, "method": {"name": "r²SCAN supercell at one k-point, searched from several starting structures in PBEsol, relaxed in VASP, given its energies by single points in our DFT code, corrected for its size, and set against HSE06's band edges", "program": "VASP 6.6.1 for the supercells' structures, with our DFT code for their energies, our DFT code for the band edges and the permittivity, and pydefect 0.10.1 for the correction", "known_error": "Twenty donors' levels were 0.15 eV from measured ones on average, but the seven deeper than 0.1 eV were 0.4 off and the worst 1.4; formation energies were 0.5 eV off for Schottky and Frenkel pairs, nearly all in halides, and a like calculation of neutral oxygen vacancies was 0.8 eV off. All those tests but the oxygen vacancies' had VASP's energies for the supercells, and not our DFT code's. The cells weren't relaxed again in our DFT code, which would usually change the energies only slightly. A capture's relaxation and emission peak are more sensitive to that."}, "notes": ["Charges from +1 to −1 were calculated, in a supercell of 96 atoms whose images lie 11.1 Å apart. There, at one mean-value k-point, away from Γ, VASP relaxed eleven defect structures with PBEsol, and then, with r²SCAN, the best at each charge that the defect held. A relaxation stops, often at its first step in the second functional, once it is predicted to gain under 4 meV more in the first or 8 meV in the second, and that gain is counted. One that runs out of steps may have up to 50 meV left. The size correction (after Kumagai and Oba) uses a static permittivity of 21 to 27 by axis. Of two sites it is on the one that is lowest at a charge of +1, by 0.27 eV in PBEsol. Its other charges were started only there, and on another site its levels may differ.", "Only the nearest neighbours are listed, so longer bonds may be left out. In such a compound of Ta, HSE06's gap may be too wide as well as too narrow, and the levels' depths err with it. The edges' error also passes into the formation energies of charged states, and of those with a shallow or localised carrier.", "The remaining notes are on the crystal's structure and ground state.", "In a wide-gap oxide of Ti, V, Nb, Ta, Mo or W, the gap in r²SCAN is typically 0 to 15% below the measured edge of absorption, by our tests."], "caution": "Some of these results are doubtful; see the notes after them.", "values": {"host_band_gap_eV": 5.24, "stable_charges": [1, 0], "further_charges_may_be_stable": true, "transition_levels": [{"charges": "+1/0", "above_valence_band_eV": 4.62, "below_conduction_band_eV": 0.62, "kind": "electron localised at the defect"}], "formation_energy_with_fermi_level_at_valence_band_top_eV": {"+1": -2.15, "0": 2.47}, "formation_energy_with_fermi_level_in_mid_gap_eV": 0.47, "growth_for_these_energies": {"favours_the_defect": "most", "chemical_potentials_from_elements_at_0_K_eV": {"Cl": -2.16, "O": -4.37}, "in_equilibrium_with": ["elemental Ta", "solid ScCl₃ from the Materials Project", "solid Ta₂Cl₅ from the Materials Project"]}, "unpaired_electrons": {"+1": 0, "0": 1}, "capture_of_a_carrier": {"charge_before": 0, "captures": "hole", "zero_phonon_line_eV": 4.62, "relaxation_energy_eV": 0.83, "mean_phonon_energy_meV": 82, "huang_rhys_factor": 10.1, "classical_barrier_to_nonradiative_capture_eV": 4.32, "emission_peak_if_radiative_eV": 3.79, "emission_width_at_300_K_eV": 0.64}}, "structure": {"cell": {"a": 5.141, "b": 4.781, "c": 5.686}, "sites": [["Sc", "2a", 0, 0, 0], ["Ta", "2b", 0.5, 0, 0.354], ["O", "4c", 0.1862, 0.212, 0.2857], ["O", "4c", 0.342, 0.738, 0.5638]], "relaxed_in": "r²SCAN", "starting_structure": "a calculated one from the Alexandria database"}, "ground_state": {"method": "r²SCAN", "program": "our DFT code", "energy_above_hull_meV_per_atom": 17, "magnetic_order": "none"}, "notes_on_the_results": {"notes": ["Aligned by the mean electrostatic potential, HSE06's valence-band top lies 0.71 eV below r²SCAN's, and its conduction-band bottom 0.39 eV above r²SCAN's, whose gap is 4.14 eV with the supercell's settings. These values leave out spin–orbit coupling, which narrows the ground state's gap by 0.02 eV. Unless it is said below, a deep level stays put while those edges move, so its depth changes by that edge's shift.", "The formation energies and levels are from single points in our DFT code with r²SCAN, at the same k-point, on the structures that VASP relaxed: the perfect cell's and the defect's at charges of +1 and 0, and also as the trapped electron distorts it. The elements' energies are our DFT code's too, as the chemical potentials are. The structures, the spins, the orbitals that decide which states count and the relaxation that follows a capture are VASP's. So are r²SCAN's own gap and band edges above, and the energy by which the perfect crystal traps a carrier, which therefore compares only roughly with the energies here.", "At the level (+1/0) the electron is localised on a single Ta (one with 1 Cl and 5 O neighbours). Its energy is taken from the orbital that it fills, in the distorted cell with that orbital empty, since r²SCAN would spread it out, and moves with the conduction-band bottom from r²SCAN to HSE06. It isn't known whether the defect can turn negative, since no starting structure put a second electron into the first one's distortion.", "At a charge of +1, it has 2 Sc at 2.37 to 2.45 Å, 1 Ta at 2.43 Å and 4 O at 2.79 to 2.83 Å, where O had 1 Ta at 1.94 Å, 2 Sc at 2.07 to 2.14 Å and 4 O at 2.62 to 3.02 Å, and lies 0.3 Å off the site. At a charge of 0 the defect has the localised electron. 68% of its orbital is on one Ta. The Ta's 5 bonds to O, of 1.85 to 2.15 Å, lengthen by between 0.01 and 0.10 Å, and its bond to Cl, of 2.43 Å, hardly changes.", "At a charge of 0 the defect can capture a hole from the valence-band top, which frees 4.62 eV. The atoms then move, by 1.5 amu^½ Å in mass-weighted distance, and give 0.83 eV to phonons, so the emission peaks at 3.79 eV. Of that relaxation, 0.30 eV is the correction for the cell's size, mostly for the ions' polarisation beyond it. The motion and its forces are only those within the cell. By the forces that set off that motion, the phonons' mean energy is 82 meV, and so the Huang–Rhys factor is 10. That makes the band 0.62 eV wide at half its height in the cold, and 0.64 eV at 300 K. The two states' parabolas cross 4.3 eV up, which is the classical barrier to capture without light. Any error in HSE06's gap passes into these energies. Stiff modes rule the phonons' mean energy, so the Huang–Rhys factor is a lower bound. The hole is taken from its band's edge, though by this method it first traps itself in this crystal, by 0.71 eV, which would lower the zero-phonon line by as much. In our tests in GaN, this method's emission peaks were 0.15 to 0.9 eV too low.", "At a charge of −1 the extra electrons spread widely from each of the search's usual starting structures that settled in PBEsol, whose conduction band lies too low. So four distorted starting structures were relaxed again at a k-point where that band lies 0.11 eV higher. None gave a settled structure with those electrons localised in the gap. A DX centre isn't ruled out.", "By this method an electron also traps itself in the perfect crystal, by 0.30 eV, so no more than the rest of its depth binds it to the defect.", "Cl₂ and O₂ are taken as no richer than at 1000 K and 1 bar, and all else is at 0 K. With the Fermi level less than 2.15 eV above the valence-band top its energy is below zero, so it would form until it had pushed the Fermi level back. The supercell's shape and volume were held, and the strain around this Cl reaches its images, so the formation energies may be too high or too low.", "The remaining notes are on the crystal's structure and ground state.", "The crystal lies 17 meV per atom above another structure of this formula, one from the Materials Project in space group P2/c."]}, "run_times": {"this_property": ["Our DFT code, r²SCAN single point (12 atoms, 72 k-points): 10 s on 4 vCPUs (AMD EPYC).", "Our DFT code, HSE06 single point with band energies (12 atoms, 36 k-points, bands at 1 k-point): 24 s on 16 vCPUs (AMD EPYC).", "Our DFT code, r²SCAN single point with band energies (12 atoms, 128 k-points, bands at 4 k-points): 13 s on 4 vCPUs (AMD EPYC).", "Our DFT code, r²SCAN DFPT Γ-point phonons, permittivity and Born charges with their ground state (12 atoms, 72 k-points, further k-points of its own for the field's response): 25 s on 16 vCPUs (AMD EPYC).", "pydefect, finite-size charge corrections, 18 runs: 2 to 3 s each on 4 vCPUs, summing to 42 s.", "Our DFT code, r²SCAN single point, 4 runs (96 atoms, 1 k-point): from 26 s to 2.5 min (spin-polarised) on 4 vCPUs, summing to 5.3 min.", "Our DFT code, r²SCAN single point with band energies (12 atoms, 128 k-points, bands at 18 k-points): 20 s on 4 vCPUs (Intel Xeon).", "Its runs, timed or not, include those on the perfect crystal, and any on an element, but not those behind its hull of competing phases."]}}